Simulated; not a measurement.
{"material": "amorphous Ge₂₅Si₁₃Te₅₂Se₁₀", "family": "selector and phase-change alloys", "design": {"base": "Te", "second": "Se", "second_percent": 10, "third": "Si", "third_percent": 13, "fourth": "Ge", "fourth_percent": 25}, "nominal_atomic_percent": {"Ge": 25.0, "Se": 10.0, "Si": 13.0, "Te": 52.0}, "method": "One cell of this glass, which learned potentials quenched from the melt and DFT then relaxed. One cell's values scatter about the glass's. The melts were cooled under a load, which was chosen to bring six trial glasses near their measured densities. So fast a quench leaves more disorder than a real glass has, and the composition may really crystallise or unmix. VASP then calculated the cells in r²SCAN+rVV10 at one k-point, without spin. A cell counts as relaxed if no force is over 0.15 eV/Å. A learned potential proposes how the ions follow a strain or a field, and directions in which it slides are pinned. That can leave one cell's modulus a fifth too high. The moduli are Voigt's averages, an upper bound. Neighbours are counted within 0.4 Å of the sum of their covalent radii but not across four-membered rings, and their means are over the atoms. The mean bond length averages each kind of bond's median. The formation energy is from the elements' crystals and molecules, whose runs had their own cutoff and k-meshes, with no correction. The electrons' responses are plain r²SCAN's. The spectrum is of independent electrons on a finer mesh, with the empty bands raised by HSE06's shift. Tauc's line is fitted where α is 100,000 to 400,000 per cm. The index is at 1550 nm, from that spectrum alone. The index leaves out the defects' absorption, below the Tauc gap or under 0.25 eV in r²SCAN. A nearly gapless cell's index can be a fifth from the others'.", "check_against_measurements": {"summary": "Against measurements on chalcogenide films and glasses, this method's mean error, and its root-mean-square error in a change, were: density 3% low and 4% (32 cases, and 1 with no value); Young's modulus 14% low and 20% (32 cases); index 7% high and 11% (18 cases); dielectric constant κ 4% high and 24% (8 cases, and 2 with no value); Tauc gap 22% low and 29% (27 cases). Over amorphous materials of all sorts, they were 1% high and 2% for 50 bond lengths, and 1% high and 13% for 53 coordination numbers. Between like materials the Tauc gap did no better than predicting no change. There were too few cases to judge dielectric constant κ. No formation energy or thermal conductivity was compared.", "properties": {"density": {"bar": "met", "least_change_taken_as_resolved": "10%"}, "Young's modulus": {"bar": "missed, with an error in a change of 20%, against a bar of 13% and 44% for predicting no change", "least_change_taken_as_resolved": "22%"}, "refractive index": {"bar": "missed, with an error in a change of 11%, against a bar of 3.5% and 22% for predicting no change", "least_change_taken_as_resolved": "13%"}, "mean bond length": {"bar": "missed, with an error in a change of 2.7% among films, against a bar of 2% and 22% for predicting no change", "least_change_taken_as_resolved": "4%"}, "mean coordination number": {"bar": "missed, with an error in a change of 13% (15% among films), against a bar of 10% and 69% for predicting no change", "least_change_taken_as_resolved": "17%"}}, "failed": {"Tauc gap, between like materials": "an error in a change of 29%, against a bar of 9% and 24% for predicting no change"}}, "atoms_in_the_cell": {"Ge": 25, "Se": 10, "Si": 13, "Te": 52}, "density_g_per_cm3": 4.735, "youngs_modulus_gpa": 17.186, "mean_coordination": 2.74, "mean_bond_length_angstrom": 2.56, "formation_energy_ev_per_atom": -0.012, "bulk_modulus_gpa": 14.672, "shear_modulus_gpa": 6.586, "failures": [], "structure_from_the_learned_potential": {"cubic_cell_side_angstrom": 14.876, "positions_angstrom": {"Ge": [[10.281, 7.385, 12.246], [11.151, 7.174, 9.886], [3.195, 9.312, 9.76], [4.871, 0.438, 9.455], [13.403, 6.519, 8.897], [11.781, 0.319, 2.157], [4.279, 7.657, 2.074], [8.397, 5.51, 4.489], [0.735, 0.278, 3.653], [12.22, 14.496, 5.475], [12.922, 1.094, 13.531], [11.93, 12.266, 4.41], [0.876, 10.078, 9.117], [0.551, 1.841, 13.81], [9.349, 8.706, 9.088], [0.936, 8.572, 2.685], [3.705, 12.239, 7.558], [5.444, 9.72, 1.29], [6.884, 10.524, 3.147], [14.05, 6.734, 2.911], [14.271, 11.205, 12.27], [13.664, 14.255, 10.433], [14.738, 13.075, 0.45], [3.536, 1.949, 6.116], [5.488, 3.395, 11.672]], "Se": [[10.793, 1.031, 4.189], [6.995, 8.75, 14.63], [7.615, 2.32, 11.796], [3.616, 7.013, 9.059], [13.627, 5.709, 0.765], [9.807, 11.719, 5.336], [12.074, 3.055, 7.156], [0.848, 3.872, 7.67], [12.127, 8.201, 2.785], [7.385, 12.784, 2.566]], "Si": [[10.696, 11.959, 7.414], [11.794, 7.082, 0.835], [9.725, 5.99, 0.81], [10.22, 4.437, 7.286], [2.522, 5.367, 4.606], [7.938, 7.427, 1.373], [4.88, 12.744, 5.554], [6.945, 0.343, 12.632], [3.87, 6.59, 11.292], [13.62, 3.134, 10.668], [13.599, 4.104, 8.532], [0.508, 5.344, 5.931], [6.744, 12.868, 0.36]], "Te": [[2.197, 4.837, 12.175], [10.759, 1.475, 0.1], [8.123, 8.631, 11.382], [6.571, 0.484, 0.241], [5.954, 0.232, 5.7], [5.217, 10.914, 9.186], [1.693, 10.949, 6.724], [6.318, 10.674, 5.672], [12.786, 10.537, 7.872], [2.954, 1.66, 3.437], [8.368, 3.297, 6.124], [4.538, 2.986, 9.297], [3.791, 3.035, 13.598], [9.745, 4.946, 9.673], [6.104, 5.801, 2.111], [7.029, 14.547, 8.194], [9.583, 5.088, 13.347], [8.943, 8.952, 3.117], [0.646, 1.487, 11.023], [8.988, 13.93, 12.007], [4.508, 11.691, 14.764], [0.024, 6.94, 11.0], [11.642, 1.693, 11.227], [12.725, 13.357, 12.934], [3.906, 12.762, 3.211], [13.448, 10.329, 5.041], [1.087, 12.601, 3.1], [8.503, 11.813, 13.718], [2.139, 7.031, 0.743], [2.68, 14.449, 8.394], [2.216, 4.42, 2.243], [1.16, 12.293, 10.712], [14.599, 0.474, 6.027], [4.801, 14.245, 11.791], [14.115, 1.481, 1.933], [13.279, 5.056, 12.262], [11.578, 12.606, 1.889], [14.854, 7.606, 6.985], [3.033, 7.888, 4.446], [10.678, 6.635, 6.02], [1.817, 14.388, 14.116], [4.562, 4.486, 5.737], [11.606, 8.84, 13.927], [8.244, 7.698, 6.966], [13.383, 4.764, 4.513], [9.612, 4.144, 2.5], [0.279, 10.472, 14.591], [11.112, 14.421, 7.813], [9.066, 11.313, 9.15], [6.191, 5.846, 11.852], [3.421, 8.818, 12.325], [12.177, 10.452, 10.879]]}}, "structure_relaxed_by_dft": {"cubic_cell_side_angstrom": 14.991, "positions_angstrom": {"Ge": [[10.352, 7.406, 12.455], [11.423, 7.287, 10.136], [3.268, 9.362, 9.772], [4.87, 0.384, 9.423], [13.616, 6.55, 9.054], [11.871, 0.282, 2.182], [4.244, 7.737, 2.055], [8.481, 5.637, 4.633], [0.648, 0.353, 3.794], [12.206, 14.597, 5.543], [13.01, 0.899, 13.522], [11.916, 12.351, 4.533], [0.917, 10.13, 9.225], [0.443, 1.815, 13.936], [9.6, 8.797, 9.259], [0.895, 8.662, 2.632], [3.701, 12.302, 7.539], [5.386, 9.801, 1.25], [6.846, 10.643, 3.08], [14.077, 6.879, 2.923], [14.403, 11.304, 12.537], [14.377, 14.132, 10.171], [14.942, 13.302, 0.67], [3.594, 2.054, 6.271], [5.572, 3.414, 11.644]], "Se": [[10.86, 1.056, 4.193], [6.916, 8.762, 14.709], [7.675, 2.277, 11.709], [3.627, 7.043, 9.111], [13.535, 5.811, 0.814], [9.808, 11.774, 5.522], [12.22, 3.139, 7.193], [0.83, 3.884, 7.667], [12.16, 8.371, 2.852], [7.382, 12.892, 2.465]], "Si": [[10.761, 12.054, 7.578], [11.717, 7.198, 0.946], [9.697, 6.049, 0.87], [10.393, 4.546, 7.388], [2.499, 5.451, 4.613], [7.909, 7.5, 1.35], [4.843, 12.851, 5.516], [6.953, 0.331, 12.584], [4.062, 6.641, 11.323], [13.742, 3.119, 10.744], [13.729, 4.144, 8.618], [0.495, 5.421, 5.981], [6.728, 12.961, 0.259]], "Te": [[2.426, 4.852, 12.234], [10.863, 1.29, 0.047], [8.228, 8.65, 11.488], [6.53, 0.469, 0.088], [5.968, 0.198, 5.689], [5.254, 10.999, 9.141], [1.635, 11.038, 6.805], [6.295, 10.788, 5.604], [12.875, 10.666, 8.011], [2.858, 1.731, 3.622], [8.515, 3.391, 6.248], [4.428, 2.914, 9.33], [4.066, 3.107, 13.719], [10.02, 5.012, 9.804], [6.094, 5.909, 2.194], [7.056, 14.658, 8.171], [9.737, 5.09, 13.545], [8.886, 9.039, 3.105], [0.707, 1.519, 11.142], [9.03, 14.051, 12.089], [4.461, 11.786, 14.854], [0.235, 6.865, 11.109], [11.657, 1.894, 11.416], [12.801, 13.448, 12.364], [3.862, 12.878, 3.141], [13.504, 10.468, 5.171], [1.057, 12.754, 3.246], [8.263, 11.834, 13.548], [2.083, 7.036, 0.732], [2.664, 14.525, 8.353], [2.148, 4.501, 2.251], [1.331, 12.26, 10.977], [14.593, 0.416, 6.158], [4.783, 14.377, 11.786], [14.197, 1.503, 1.987], [13.557, 5.028, 12.382], [11.704, 12.668, 1.992], [0.042, 7.663, 7.125], [3.015, 7.983, 4.424], [10.83, 6.746, 6.111], [1.834, 14.563, 14.295], [4.547, 4.577, 5.738], [11.486, 8.967, 14.179], [8.452, 7.809, 7.143], [13.47, 4.885, 4.547], [9.505, 4.21, 2.57], [0.255, 10.64, 14.892], [11.186, 14.53, 7.928], [9.266, 11.383, 9.437], [6.421, 5.841, 11.629], [3.659, 8.901, 12.343], [12.631, 10.07, 11.06]]}}, "run_times": ["melt and quench on a learned NEP in LAMMPS, and an anneal on PET-MAD-S 1.6, 6 runs (100 atoms): 1,000 to 1,159 s each on 4 vCPUs (AMD EPYC).", "r²SCAN+rVV10 relaxation in VASP, 6 runs (100 atoms): 497 to 1,513 s each on 16 vCPUs (AMD EPYC).", "r²SCAN response to a field in VASP, 3 runs (100 atoms): 1,528 to 5,761 s each on 16 vCPUs (AMD EPYC, Intel Xeon).", "r²SCAN+rVV10 force constants in VASP, 3 runs (100 atoms): 631 to 788 s each on 16 vCPUs (AMD EPYC).", "r²SCAN+rVV10 elastic constants in VASP, 6 runs (100 atoms): 787 to 1,474 s each on 16 vCPUs (AMD EPYC).", "HSE06 levels in VASP, 4 runs (100 atoms): 188 to 246 s each on 16 vCPUs (AMD EPYC, Intel Xeon).", "r²SCAN optical spectrum in VASP, 4 runs (100 atoms): 702 to 1,082 s each on 16 vCPUs (AMD EPYC).", "r²SCAN response to a field in VASP, with no result: 158 s on 16 vCPUs (AMD EPYC)."]}